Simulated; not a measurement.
{"formula": "Sr3Sn2MoO9", "space_group": "C2/m", "property": "band gap and magnetic moments under pressure", "method": {"name": "r²SCAN+U (U = 2.7 eV on Mo), from cells of slightly less and more volume with the shape and atoms relaxed, at 0 K", "program": "dft", "known_error": "In our tests of r²SCAN on nine mostly stiff crystals without moments, the gap's dE/d ln V was on average 1.0 eV from the measured one and its dE/dP 7 meV per GPa, though a soft crystal's error per GPa can be many times that, and those tests say nothing of a magnet's slopes."}, "notes": ["The slopes leave out spin–orbit coupling, which can change them.", "The remaining notes are on the crystal's structure and ground state.", "The gap in r²SCAN+U may be too narrow, but a U on Mo or W can also open a gap in a crystal that is really a metal.", "r²SCAN+U can choose the wrong magnetic order, or give one to a crystal that really has none.", "With a U, an order of the d orbitals can distort a crystal far more than it really does."], "caution": "Some of these results are doubtful; see the notes after them.", "structure": {"cell": {"a": 9.942, "b": 5.701, "c": 7.032, "beta": 90.5}, "sites": [["Sr", "2a", 0, 0, 0], ["Sr", "4i", 0.3337, 0, 0.6717], ["Sn", "4i", 0.3367, 0, 0.1692], ["Mo", "2c", 0, 0, 0.5], ["O", "2b", 0, 0.5, 0], ["O", "4e", 0.25, 0.25, 0], ["O", "4i", 0.1865, 0, 0.361], ["O", "8j", 0.0637, 0.2464, 0.6798]], "relaxed_in": "r²SCAN+U (U = 2.7 eV on Mo)", "starting_structure": "a calculated one from the Alexandria database"}, "values": {"gap_slope_with_pressure_meV_per_GPa": -0.1, "gap_slope_with_log_volume_eV": 0.02, "least_direct_gap_slope_with_log_volume_eV": -0.02, "log_moment_slope_with_log_volume": 0.17, "hydrostatic_bulk_modulus_GPa": 169}, "ground_state": {"method": "r²SCAN+U", "program": "dft", "energy_above_hull_meV_per_atom": 42, "band_gap_eV": 1.54, "band_gap_with_spin_orbit_eV": 1.54, "magnetic_order": "antiferromagnetic"}, "notes_on_the_results": {"notes": ["With 2% less and more volume (steps of 0.02 in ln V), and the shape and atoms relaxed, in the same magnetic order, the pressure changes by +3.53 and −3.23 GPa, which is a bulk modulus of 169 GPa. Each 1% of volume changes a by 0.36%, b by 0.33% and c by 0.31%, and the angles too.", "The r²SCAN+U gap changes by −1 meV when squeezed and by 0 meV when stretched, so dE/d ln V is 0.02 eV and dE/dP is −0.1 meV per GPa.", "The least direct gap changes by 0 meV when squeezed and by −1 meV when stretched, so its dE/d ln V is −0.02 eV and its dE/dP is 0.1 meV per GPa.", "The integral of the spin density's size, which is 0.14 μB per atom, changes by −0.33% when squeezed and by +0.34% when stretched, so d ln m/d ln V is 0.17.", "Its elastic constants didn't settle whether the structure is mechanically stable, and these results are for it with its symmetry kept.", "A slope of under 1 eV in the volume is within the method's error, so even its sign is unsure.", "The remaining notes are on the crystal's structure and ground state.", "The crystal's relaxation began in space group P-3m1 with 15 atoms in the primitive cell, and didn't keep that symmetry."]}, "run_times": {"this_property": ["r²SCAN+U relaxation in a fixed cell, 7 runs (30 atoms, 108 k-points, spin-polarised): from 38 s (1 step) to 1.9 min (6 steps) on 16 vCPUs, summing to 7.3 min.", "r²SCAN+U single point with band energies, 3 runs (30 atoms, 108 k-points, bands at 50 k-points, spin-polarised): 28 to 31 s each on 16 vCPUs (AMD EPYC), summing to 90 s.", "Together these used 2.3 vCPU-hours."]}}